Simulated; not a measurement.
{"material": "amorphous Y₀.₈Si₀.₂O₁.₆ on monolayer WS₂", "family": "amorphous insulators on monolayer channels", "design": {"channel": "WS2", "host": "Y", "guest": "Si", "share": 0.2, "nitrogen": 0}, "what": "one periodic stack of amorphous Y₀.₈Si₀.₂O₁.₆ and monolayer WS₂, with two interfaces", "formula": "W12Y36H8O76S24Si9", "method": "A stack is periodic, with one perfect trigonal prismatic sheet of 12 formula units between the two faces of a film of the insulator. The film was melted and quenched alone by the learned potential PET-MAD, with every mass set to 25 u, and four hydrogens on each face, which extra anions balance (two H₂O in an oxide). Restraints kept it within 21 Å, the anions apart, and each hydrogen on an anion near its face. That potential, with D3's dispersion, laid the sheet on the film and set the stack's height. Then r²SCAN+rVV10 relaxed its atoms for up to about eight steps at Γ, and r²SCAN at one other k-point lined up the sheet and the film's middle by the potentials at their atoms. The insulator's edges are medians over 6 cells of the glass alone, which PET-MAD quenched and r²SCAN relaxed. They are from PBE0 with 1/ε∞ of exact exchange, in one snapshot of PET-MAD's zero-point and 300 K vibrations. The sheet is cut from the 2H crystal, as r²SCAN+rVV10 relaxes that. Its edges are the free sheet's in HSE06, each moved as spin–orbit coupling moves r²SCAN's. The code is our DFT code, but for the crystal, the spin–orbit shifts and the glass's ε∞, which are VASP's.", "check_against_measurements": {"summary": "This method failed its check, against 20 barriers for holes by photoemission on MoS₂ and WS₂ of one or more layers. A change of insulator was 1.31 eV off (root mean square), where 0.5 was allowed and predicting no change gives 1.28. The values were 1.0 eV off, and the worst, one each of TiO₂ and ZnO, 2.5 eV. Three changes of channel on silica were 0.95 eV off, against 0.57. Six conduction edges by internal photoemission were from 0.4 eV too low to 1.4 eV too high. These figures are from before hydrogen was tethered to the anions in the melt. The channel's gap, which the barrier for electrons subtracts, is unchecked, as are the density, the permittivity and the bonds.", "properties": {}}, "caveats": ["The barriers rest on the dipoles of the film's faces, which the potential and the assumed amount of hydrogen set, and the standard errors leave that out. The potential feels no long-range field, and nothing keeps a film unpolarised. So a stack's barriers are for the film's middle, between faces whose own can differ by 2 eV. An insulator that is grown on a sheet may meet it quite differently, and its screening of the sheet's gap isn't included.", "A stack has a gap if r²SCAN gives it over 0.3 eV at its one k-point. The others are averaged in, and the mean is unsound if they are the majority.", "By our own rule, a cell is partly crystallised if its cations' strongest Bragg peak is over half a perfect crystal's. Glassy ones have 0.15 to 0.4 of it, and some lie between.", "The hybrid's gaps of these glasses can miss those of real films by about 2 eV either way. Silica's is 9.9 eV against a measured 8.9 (Afanas'ev and Stesmans, 2000).", "The quick quench leaves defects in some films, such as molecules of water, or silicon with under four anions."], "against_photoemission": "This very pair wasn't compared. In the check's Y₂O₃ on monolayer WS₂, the barrier for holes is 1.40 eV below one group's measured value. This design may miss by another amount.", "this_stack": {"electron_barrier_ev": 2.706, "hole_barrier_ev": 1.474, "r2scan_gap_at_one_k_point_ev": 2.045}, "mean_of_all_stacks": {"electron_barrier_ev": 3.107, "hole_barrier_ev": 1.074, "percent_with_a_gap": 100.0}, "partly_crystallised": false, "strongest_bragg_peak_of_the_cations": 0.348, "closest_pair_across_without_hydrogen": {"atoms": "S–O", "angstrom": 2.74}, "hydrogens_on_no_anion": 0, "quench_ps": 13.8, "structure_from_learned_potential": {"lattice_angstrom": [[10.97, 0.0, 0.0], [-5.485, 9.5, 0.0], [0.0, 0.0, 25.114]], "sites_fractional": [["W", 0.161, 0.6478, 0.0576], ["S", 0.8271, 0.3139, 0.9954], ["S", 0.8269, 0.3143, 0.1202], ["W", 0.327, 0.9811, 0.0585], ["S", 0.9934, 0.6475, 0.9959], ["S", 0.9939, 0.646, 0.1199], ["W", 0.1586, 0.1465, 0.059], ["S", 0.8275, 0.8149, 0.996], ["S", 0.8267, 0.8153, 0.1196], ["W", 0.3265, 0.4817, 0.0586], ["S", 0.9939, 0.1477, 0.9961], ["S", 0.9926, 0.1485, 0.1208], ["W", 0.4936, 0.8138, 0.0579], ["S", 0.1604, 0.4807, 0.9957], ["S", 0.1592, 0.4816, 0.1199], ["W", 0.4923, 0.3127, 0.0578], ["S", 0.1596, 0.9812, 0.9966], ["S", 0.1589, 0.9802, 0.1212], ["W", 0.6593, 0.6481, 0.0577], ["S", 0.3236, 0.3133, 0.9973], ["S", 0.3268, 0.3142, 0.1202], ["W", 0.8269, 0.9819, 0.0579], ["S", 0.4927, 0.6463, 0.9956], ["S", 0.4936, 0.6476, 0.1202], ["W", 0.66, 0.148, 0.058], ["S", 0.3274, 0.815, 0.9955], ["S", 0.3271, 0.814, 0.1203], ["W", 0.8269, 0.4795, 0.0576], ["S", 0.4927, 0.1473, 0.9957], ["S", 0.4941, 0.1487, 0.1205], ["W", 0.9936, 0.814, 0.0583], ["S", 0.6595, 0.4807, 0.9958], ["S", 0.66, 0.481, 0.1187], ["W", 0.9931, 0.3145, 0.0579], ["S", 0.6607, 0.9813, 0.9957], ["S", 0.6597, 0.9812, 0.1198], ["O", 0.8553, 0.8136, 0.3176], ["O", 0.5962, 0.1149, 0.7308], ["O", 0.7842, 0.7078, 0.6502], ["Y", 0.464, 0.1456, 0.5238], ["Y", 0.7689, 0.4661, 0.7586], ["Y", 0.7713, 0.1893, 0.4214], ["Y", 0.6171, 0.2545, 0.2852], ["O", 0.8399, 0.6731, 0.415], ["Y", 0.4063, 0.9509, 0.4094], ["Y", 0.0172, 0.4087, 0.703], ["O", 0.5439, 0.8186, 0.5484], ["O", 0.38, 0.9982, 0.5903], ["Y", 0.738, 0.0506, 0.7594], ["Y", 0.4921, 0.3417, 0.4062], ["O", 0.5829, 0.8619, 0.8007], ["Y", 0.7579, 0.8161, 0.4052], ["O", 0.8768, 0.3361, 0.7888], ["O", 0.1592, 0.2095, 0.6567], ["O", 0.7031, 0.0031, 0.6271], ["O", 0.3131, 0.876, 0.4984], ["Si", 0.1452, 0.8034, 0.4828], ["O", 0.4979, 0.6873, 0.2496], ["Y", 0.3694, 0.7905, 0.8197], ["Y", 0.013, 0.0628, 0.4971], ["O", 0.2721, 0.2173, 0.7878], ["O", 0.0777, 0.895, 0.5057], ["O", 0.3375, 0.1038, 0.2445], ["Si", 0.347, 0.6593, 0.6909], ["O", 0.073, 0.3552, 0.8704], ["O", 0.8956, 0.4303, 0.4241], ["Y", 0.2153, 0.0465, 0.6247], ["O", 0.5381, 0.7863, 0.4483], ["O", 0.8135, 0.5015, 0.5814], ["Y", 0.3153, 0.8883, 0.2751], ["O", 0.4326, 0.4898, 0.4381], ["O", 0.1238, 0.7968, 0.6236], ["Y", 0.2898, 0.2839, 0.2664], ["O", 0.4185, 0.7943, 0.6491], ["O", 0.3941, 0.6003, 0.8306], ["Y", 0.5987, 0.4255, 0.6207], ["Si", 0.8391, 0.791, 0.7079], ["Y", 0.6218, 0.8994, 0.299], ["O", 0.5845, 0.4452, 0.8054], ["O", 0.0715, 0.1191, 0.2757], ["Si", 0.8126, 0.3512, 0.5787], ["Y", 0.8089, 0.5286, 0.4807], ["Y", 0.9905, 0.5714, 0.244], ["O", 0.7819, 0.9638, 0.4864], ["O", 0.4741, 0.6318, 0.7057], ["O", 0.7425, 0.8637, 0.7157], ["O", 0.7352, 0.6675, 0.5218], ["O", 0.5981, 0.4215, 0.3334], ["Si", 0.3292, 0.5708, 0.2515], ["O", 0.9188, 0.174, 0.7027], ["Y", 0.9298, 0.7513, 0.5775], ["Y", 0.9291, 0.1315, 0.6193], ["O", 0.7706, 0.9261, 0.2326], ["Y", 0.2824, 0.758, 0.5749], ["O", 0.152, 0.509, 0.4053], ["O", 0.4262, 0.3333, 0.8866], ["O", 0.3813, 0.2547, 0.5814], ["O", 0.3279, 0.1138, 0.4406], ["O", 0.543, 0.0266, 0.2647], ["Y", 0.5832, 0.6679, 0.7823], ["Y", 0.0099, 0.1615, 0.3539], ["O", 0.2749, 0.5508, 0.5375], ["O", 0.9296, 0.1276, 0.809], ["Y", 0.4414, 0.18, 0.7612], ["O", 0.1634, 0.7997, 0.8055], ["Y", 0.5089, 0.6062, 0.5114], ["O", 0.2812, 0.7058, 0.7387], ["O", 0.6432, 0.2414, 0.591], ["O", 0.5823, 0.161, 0.3777], ["Si", 0.6145, 0.9093, 0.4946], ["O", 0.9815, 0.9742, 0.586], ["O", 0.0842, 0.8023, 0.2667], ["Y", 0.0773, 0.4157, 0.4902], ["Si", 0.9927, 0.2986, 0.8151], ["O", 0.0063, 0.907, 0.7097], ["O", 0.779, 0.0171, 0.3679], ["O", 0.0101, 0.576, 0.3325], ["O", 0.2227, 0.5293, 0.6573], ["O", 0.4978, 0.5495, 0.5984], ["Si", 0.0036, 0.4615, 0.3743], ["Y", 0.6182, 0.7779, 0.6323], ["O", 0.2787, 0.4364, 0.2126], ["O", 0.3073, 0.0301, 0.6996], ["O", 0.9335, 0.3079, 0.3465], ["O", 0.2567, 0.9804, 0.349], ["O", 0.9153, 0.337, 0.621], ["O", 0.8246, 0.6546, 0.2259], ["O", 0.3112, 0.4854, 0.3094], ["Y", 0.3782, 0.6135, 0.3823], ["Y", 0.2679, 0.3882, 0.5993], ["Y", 0.5428, 0.0529, 0.6497], ["Y", 0.0129, 0.7702, 0.3566], ["O", 0.5923, 0.7073, 0.3505], ["Si", 0.223, 0.0776, 0.3885], ["Y", 0.2777, 0.3783, 0.8444], ["O", 0.2351, 0.6498, 0.2468], ["O", 0.8531, 0.3316, 0.5187], ["O", 0.5983, 0.3478, 0.4807], ["Y", 0.9621, 0.907, 0.243], ["O", 0.1253, 0.3632, 0.7703], ["O", 0.436, 0.0346, 0.8297], ["O", 0.5888, 0.0404, 0.4797], ["O", 0.5253, 0.3917, 0.2369], ["O", 0.0834, 0.2529, 0.5476], ["O", 0.8067, 0.3787, 0.2469], ["O", 0.1562, 0.7871, 0.4204], ["O", 0.0589, 0.6532, 0.5157], ["O", 0.4041, 0.8201, 0.3453], ["Y", 0.0881, 0.1417, 0.7405], ["O", 0.2678, 0.2286, 0.3611], ["O", 0.9991, 0.2187, 0.4422], ["Y", 0.6436, 0.6042, 0.2859], ["O", 0.5992, 0.3629, 0.7006], ["O", 0.7943, 0.681, 0.757], ["Y", 0.1331, 0.7905, 0.7159], ["O", 0.0547, 0.0011, 0.4032], ["O", 0.9621, 0.5698, 0.7129], ["H", 0.7342, 0.941, 0.1998], ["H", 0.3793, 0.121, 0.2095], ["H", 0.7725, 0.5997, 0.1954], ["H", 0.5289, 0.3971, 0.1986], ["H", 0.4776, 0.3636, 0.9193], ["H", 0.4229, 0.0709, 0.8629], ["H", 0.157, 0.8696, 0.8265], ["H", 0.5385, 0.4062, 0.8409]]}, "structure_after_r2scan": {"lattice_angstrom": [[10.97, 0.0, 0.0], [-5.485, 9.5, 0.0], [0.0, 0.0, 25.114]], "sites_fractional": [["W", 0.1526, 0.6103, 0.0554], ["S", 0.8189, 0.2768, 0.9924], ["S", 0.8188, 0.2769, 0.1181], ["W", 0.3188, 0.9442, 0.0558], ["S", 0.9861, 0.6108, 0.993], ["S", 0.9862, 0.6093, 0.1183], ["W", 0.1507, 0.11, 0.0564], ["S", 0.819, 0.7773, 0.9929], ["S", 0.8192, 0.7792, 0.1174], ["W", 0.3174, 0.4432, 0.0563], ["S", 0.986, 0.111, 0.9929], ["S", 0.9836, 0.1104, 0.1187], ["W", 0.4853, 0.7772, 0.0555], ["S", 0.1526, 0.444, 0.993], ["S", 0.1503, 0.4437, 0.1182], ["W", 0.4839, 0.2768, 0.0559], ["S", 0.1517, 0.9441, 0.9935], ["S", 0.1512, 0.9432, 0.1188], ["W", 0.6521, 0.6108, 0.0555], ["S", 0.3154, 0.2754, 0.9942], ["S", 0.3171, 0.2767, 0.119], ["W", 0.8187, 0.9447, 0.0551], ["S", 0.4843, 0.6098, 0.9933], ["S", 0.4849, 0.6102, 0.1182], ["W", 0.652, 0.1113, 0.0553], ["S", 0.319, 0.7779, 0.9929], ["S", 0.3192, 0.7775, 0.1182], ["W", 0.8198, 0.4431, 0.0552], ["S", 0.4844, 0.111, 0.993], ["S", 0.4856, 0.1112, 0.1184], ["W", 0.9853, 0.7767, 0.0557], ["S", 0.6524, 0.4436, 0.9936], ["S", 0.6541, 0.444, 0.1173], ["W", 0.9851, 0.2774, 0.0553], ["S", 0.6514, 0.9441, 0.9927], ["S", 0.6517, 0.9444, 0.1176], ["O", 0.8703, 0.8425, 0.3223], ["O", 0.6231, 0.1689, 0.7329], ["O", 0.7843, 0.7152, 0.6512], ["Y", 0.4716, 0.1595, 0.524], ["Y", 0.7548, 0.4462, 0.7525], ["Y", 0.777, 0.2011, 0.4214], ["Y", 0.6081, 0.25, 0.2872], ["O", 0.836, 0.6762, 0.4142], ["Y", 0.4107, 0.9636, 0.4105], ["Y", 0.0295, 0.4239, 0.7052], ["O", 0.5559, 0.8388, 0.5502], ["O", 0.3856, 0.0108, 0.5902], ["Y", 0.7482, 0.0754, 0.7539], ["Y", 0.4934, 0.3548, 0.4049], ["O", 0.5705, 0.8869, 0.7902], ["Y", 0.7619, 0.8269, 0.4052], ["O", 0.8859, 0.3396, 0.7874], ["O", 0.1634, 0.2127, 0.6563], ["O", 0.7021, 0.02, 0.6405], ["O", 0.3208, 0.8867, 0.4988], ["Si", 0.1523, 0.8184, 0.485], ["O", 0.4828, 0.6949, 0.2511], ["Y", 0.3621, 0.8007, 0.8189], ["Y", 0.017, 0.0755, 0.4984], ["O", 0.2719, 0.2227, 0.792], ["O", 0.0911, 0.914, 0.5103], ["O", 0.361, 0.1302, 0.2483], ["Si", 0.3482, 0.6671, 0.691], ["O", 0.0781, 0.3586, 0.8708], ["O", 0.901, 0.4394, 0.4252], ["Y", 0.2197, 0.0549, 0.623], ["O", 0.5414, 0.7975, 0.4491], ["O", 0.818, 0.5133, 0.5816], ["Y", 0.3164, 0.8955, 0.2769], ["O", 0.4408, 0.5037, 0.4384], ["O", 0.1273, 0.8076, 0.6225], ["Y", 0.3067, 0.3064, 0.2713], ["O", 0.4175, 0.8061, 0.6515], ["O", 0.4039, 0.6226, 0.8307], ["Y", 0.6019, 0.4435, 0.6188], ["Si", 0.8372, 0.7885, 0.7107], ["Y", 0.6231, 0.9098, 0.3007], ["O", 0.5926, 0.3829, 0.8117], ["O", 0.0818, 0.1328, 0.2757], ["Si", 0.8166, 0.3629, 0.5803], ["Y", 0.8127, 0.5379, 0.4816], ["Y", 0.9854, 0.5745, 0.2478], ["O", 0.7866, 0.9737, 0.4856], ["O", 0.4791, 0.6462, 0.7066], ["O", 0.7512, 0.8731, 0.7195], ["O", 0.7371, 0.6743, 0.5229], ["O", 0.549, 0.4097, 0.3222], ["Si", 0.3149, 0.5769, 0.2529], ["O", 0.9358, 0.1904, 0.703], ["Y", 0.9306, 0.7615, 0.5784], ["Y", 0.9305, 0.143, 0.6206], ["O", 0.7501, 0.8776, 0.2348], ["Y", 0.289, 0.7698, 0.5756], ["O", 0.1592, 0.5255, 0.408], ["O", 0.4475, 0.3935, 0.8916], ["O", 0.3841, 0.2668, 0.579], ["O", 0.3358, 0.1273, 0.4413], ["O", 0.5438, 0.0299, 0.2631], ["Y", 0.5918, 0.7037, 0.782], ["Y", 0.014, 0.1696, 0.3542], ["O", 0.2804, 0.5637, 0.5376], ["O", 0.9312, 0.1297, 0.808], ["Y", 0.4367, 0.1808, 0.767], ["O", 0.1683, 0.8196, 0.8011], ["Y", 0.512, 0.6206, 0.5125], ["O", 0.2701, 0.6977, 0.7393], ["O", 0.6468, 0.253, 0.5919], ["O", 0.5874, 0.1735, 0.3753], ["Si", 0.6204, 0.9224, 0.4945], ["O", 0.9733, 0.9814, 0.587], ["O", 0.0859, 0.8135, 0.2684], ["Y", 0.0809, 0.4275, 0.4915], ["Si", 0.9981, 0.3011, 0.8152], ["O", 0.005, 0.9034, 0.7137], ["O", 0.7799, 0.0292, 0.3679], ["O", 0.0137, 0.5878, 0.3352], ["O", 0.2286, 0.5368, 0.6563], ["O", 0.4993, 0.5664, 0.5992], ["Si", 0.0117, 0.4734, 0.3761], ["Y", 0.623, 0.7943, 0.6355], ["O", 0.2694, 0.4434, 0.2142], ["O", 0.3168, 0.0338, 0.6984], ["O", 0.945, 0.3218, 0.347], ["O", 0.2617, 0.9948, 0.35], ["O", 0.9183, 0.3491, 0.6233], ["O", 0.8275, 0.6536, 0.2284], ["O", 0.2959, 0.4952, 0.3115], ["Y", 0.3828, 0.6251, 0.3829], ["Y", 0.2724, 0.396, 0.5996], ["Y", 0.5384, 0.0742, 0.654], ["Y", 0.0159, 0.7823, 0.3586], ["O", 0.5965, 0.7169, 0.3495], ["Si", 0.2259, 0.0885, 0.3908], ["Y", 0.2857, 0.3965, 0.8429], ["O", 0.2246, 0.6586, 0.2472], ["O", 0.8579, 0.3423, 0.5206], ["O", 0.6055, 0.3555, 0.4775], ["Y", 0.9697, 0.9204, 0.2468], ["O", 0.1342, 0.3688, 0.7716], ["O", 0.4168, 0.0329, 0.8368], ["O", 0.5949, 0.0533, 0.4788], ["O", 0.5181, 0.4344, 0.2238], ["O", 0.0852, 0.2638, 0.5488], ["O", 0.7974, 0.3831, 0.2501], ["O", 0.1598, 0.8048, 0.4222], ["O", 0.0627, 0.6668, 0.5163], ["O", 0.4078, 0.8322, 0.3462], ["Y", 0.0923, 0.1444, 0.7411], ["O", 0.2649, 0.2393, 0.3646], ["O", 0.0022, 0.2291, 0.4427], ["Y", 0.638, 0.6202, 0.2799], ["O", 0.5788, 0.3715, 0.6962], ["O", 0.7755, 0.6694, 0.7574], ["Y", 0.132, 0.7918, 0.7129], ["O", 0.0583, 0.01, 0.4067], ["O", 0.9591, 0.5731, 0.7119], ["H", 0.696, 0.861, 0.2029], ["H", 0.3928, 0.1451, 0.2118], ["H", 0.7631, 0.5755, 0.2059], ["H", 0.4897, 0.4554, 0.1904], ["H", 0.5172, 0.4431, 0.9185], ["H", 0.4675, 0.0941, 0.8668], ["H", 0.186, 0.9066, 0.8173], ["H", 0.5484, 0.3904, 0.8454]]}, "definitions": "The barrier for holes is the channel's valence edge less the insulator's, and that for electrons is the insulator's conduction edge less the channel's. By our own rule, the glass's valence edge passes over one filled level for every 20 anions, which in oxides usually puts it 0.2 to 0.7 eV under the highest, and with nitrogen can put it further. Its conduction edge passes over up to as many empty levels that are spread over fewer than ten atoms.", "run_times": ["r²SCAN and HSE06 on the channel in our DFT code, 2 runs (3 to 12 atoms): 22 to 28 s each on 16 vCPUs (AMD EPYC, Intel Xeon).", "melt, quench and vibrations of the glass with PET-MAD, 6 runs (104 atoms): 2,905 to 3,006 s each on 4 vCPUs (AMD EPYC).", "r²SCAN relaxation of the glass in our DFT code, 6 runs (104 atoms): 149 to 583 s each on 16 vCPUs (AMD EPYC, Intel Xeon).", "levels of the glass in our DFT code, once with HSE06 and twice with dielectric-dependent PBE0, 6 runs (104 atoms): 224 to 432 s each on 16 vCPUs (AMD EPYC, Intel Xeon).", "melt and quench of the film with PET-MAD, 16 runs (129 atoms): 1,151 to 1,477 s each on 4 vCPUs (AMD EPYC, Intel Xeon).", "relaxation of the sheet on the film with PET-MAD and D3, 16 runs (165 atoms): 363 to 841 s each on 4 vCPUs (AMD EPYC).", "r²SCAN+rVV10 relaxation of the stack in our DFT code, 16 runs (165 atoms): 59 to 158 s each on 16 vCPUs (AMD EPYC, Intel Xeon)."]}